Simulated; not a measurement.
{"formula": "La5Ga2As", "space_group": "I4/mcm", "property": "relaxed structure and formation energy", "method": {"name": "r²SCAN", "program": "dft", "known_error": "On alloys and other crystals with few anions or none in our tests, it missed measured formation enthalpies by 0.05 eV per atom and volumes by 1.5% on average. Its competing phases and elements may have used any of our builds. Put on one zero, their energies agreed within 0.13 meV per atom in nine of ten, but about one magnetic run in fifty ended in another state."}, "notes": ["The hull is built from a list of measured and predicted phases of these elements, in the same method. Most of those were relaxed by a learned potential and then loosely by DFT, which in a few left the potential's cell as it was.", "The states at the Fermi level are averaged over about 0.1 eV.", "A label such as La1 counts that element's sites, in the structure's order.", "Our list of phases has no other structure of this formula, so none was compared."], "caution": "Some of these results are doubtful; see the notes after them.", "values": {"formation_energy_eV_per_atom": -0.775, "energy_above_hull_meV_per_atom": 58, "cohesive_energy_eV_per_atom": 4.3, "band_gap_eV": 0.0, "states_at_fermi_level_per_eV_per_atom": 0.86, "unenhanced_sommerfeld_coefficient_mJ_per_K2_per_mol_of_atoms": 2.04, "density_g_per_cm3": 6.52, "volume_Å3_per_atom": 28.95, "magnetic_order": "ferromagnetic", "kind_of_order_is_decided_in_this_method": true, "net_moment_μB_per_formula_unit": 0.47, "dimensions_of_bonding": 3, "is_polar": false, "nearest_neighbours_Å": {"Ga–Ga": 3.02, "La–Ga": 3.14, "La–As": 3.24}, "neighbours": {"La1": "2 As at 3.24 Å, 4 Ga at 3.33 Å and 8 La at 3.70 Å", "La2": "3 Ga (1 at 3.14 and 2 at 3.18 Å), 7 La (1 at 3.24 and 6 at 3.70 to 4.02 Å) and 2 As at 3.40 Å", "Ga": "1 Ga at 3.02 Å and 8 La (2 at 3.14, 4 at 3.18 and 2 at 3.33 Å)", "As": "10 La (2 at 3.24 and 8 at 3.40 Å)"}, "lowest_mixture_of_other_formulas": [{"formula": "La5Ga3", "space_group": "P4/ncc", "share_of_atoms": 0.5, "formation_energy_eV_per_atom": -0.557, "structure_is_from": "the Materials Project"}, {"formula": "LaAs", "space_group": "Fm-3m", "share_of_atoms": 0.25, "formation_energy_eV_per_atom": -1.838, "structure_is_from": "the Materials Project"}, {"formula": "La3Ga", "space_group": "P2_1/c", "share_of_atoms": 0.25, "formation_energy_eV_per_atom": -0.38, "structure_is_from": "our own calculations"}], "energy_above_that_mixture_meV_per_atom": 58}, "structure": {"cell": {"a": 8.454, "c": 12.96}, "sites": [["La", "4c", 0, 0, 0], ["La", "16l", 0.1681, 0.6681, 0.1506], ["Ga", "8h", 0.3737, 0.8737, 0], ["As", "4a", 0, 0, 0.25]], "relaxed_in": "r²SCAN", "before_relaxation": {"source": "a guess, made by putting other elements into a known structure and scaling its cell", "space_group": "I4/mcm", "cell": {"a": 8.373, "c": 13.119}, "sites": [["La", "4c", 0, 0, 0], ["La", "16l", 0.1567, 0.6567, 0.1429], ["Ga", "8h", 0.3567, 0.8567, 0], ["As", "4a", 0, 0, 0.25]]}}, "notes_on_the_results": {"notes": ["DFT reaches this structure both by itself and after a learned potential has taken the relaxation's first steps. No distortion of lower symmetry was looked for, except any that an order of spins or orbitals brings, so the crystal may be unstable against one.", "The formation energy is relative to double hcp La, α-Ga and black As (not its usual form).", "DFT often gives a metal weak moments that the real one lacks, so this one's may not be real."]}, "run_times": {"relaxation_and_ground_state": ["The learned potential PET-MAD, first guess at the structure, which DFT may not use (16 atoms): 10 s on 4 vCPUs (AMD EPYC).", "r²SCAN single point, 6 runs (16 atoms): from 25 s (5×5×5 k-mesh, light settings) to 80 s (3×3×3 k-mesh, spin-polarised) on 4 vCPUs (Intel Xeon), summing to 5.4 min.", "r²SCAN single point, 14 runs (16 atoms, spin-polarised): from 24 s to 2.1 min (both of those: 5×5×5 k-mesh, light settings) on 16 vCPUs, summing to 15 min.", "r²SCAN relaxation, 6 runs (16 atoms): from 18 s (5×5×5 k-mesh, 4 steps) to 2.5 min (5×5×5 k-mesh, spin-polarised, 7 steps) on 16 vCPUs, summing to 6.7 min.", "r²SCAN single point with band energies (16 atoms, 200 k-points, bands at 59 k-points, spin-polarised): 51 s on 16 vCPUs (AMD EPYC).", "Together these used 6.5 vCPU-hours."]}}